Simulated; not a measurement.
{"formula": "RbK2Bi", "space_group": "Fm-3m", "property": "spin–orbit splittings at the band edges", "method": {"name": "r²SCAN with spin–orbit coupling", "program": "our DFT code", "known_error": "In our tests on 11 semiconductors with no atom heavier than tellurium, r²SCAN's split-off energies were typically 5% under the measured ones (in Carrier and Wei, arXiv:cond-mat/0403409), while its gaps are usually too narrow, and its spin splittings have had only one test against measurement (Sakano et al., arXiv:1205.3005)."}, "notes": ["The bands, and so the gap, were made self-consistent with spin–orbit coupling, with no atom moved.", "The crystal has an inversion, which with time reversal keeps every level twofold, so no band's spins are split.", "The remaining notes are on the crystal's structure and ground state.", "The ground state's two gaps alone don't show whether spin–orbit coupling has inverted the bands.", "Without spin–orbit coupling, the gap in r²SCAN+rVV10 of a compound of Pb, Bi or Po can be far wider than the real one, as it is in PbTe and Bi₂Te₃.", "With spin–orbit coupling a gap in r²SCAN+rVV10 is usually too narrow, unless the bands are inverted, so it needn't be nearer the real one than the gap without."], "caution": "Some of these results are doubtful; see the notes after them.", "values": {"r²SCAN_gap_without_the_coupling_eV": 0.87, "r²SCAN_gap_with_the_coupling_eV": 0.46, "valence_top_at": "Γ", "conduction_bottom_at": "Γ", "valence_split_off_energy_eV": 1.47, "valence_spin_splitting_meV": 0, "valence_spin_splitting_coefficient_α_eV_Å": 0, "conduction_spin_splitting_meV": 0, "conduction_spin_splitting_coefficient_α_eV_Å": 0}, "structure": {"cell": {"a": 8.598}, "sites": [["Rb", "4a", 0, 0, 0], ["K", "8c", 0.25, 0.25, 0.25], ["Bi", "4b", 0.5, 0.5, 0.5]], "relaxed_in": "r²SCAN+rVV10", "starting_structure": "a calculated one from the Alexandria database"}, "ground_state": {"method": "r²SCAN+rVV10", "program": "our DFT code", "energy_above_hull_meV_per_atom": 0, "magnetic_order": "none"}, "notes_on_the_results": {"notes": ["In so narrow a gap the coupling may have inverted the bands, which this calculation doesn't check.", "Without the coupling, the valence edge at Γ is a threefold level. With it, the edge there is fourfold, counting spins, and a twofold level lies 1.47 eV lower, which is the split-off energy.", "Without the coupling, the conduction edge isn't a threefold level that lies clear of the other bands, so it gets no split-off energy.", "The remaining notes are on the crystal's structure and ground state.", "An estimate puts this formula's other structure higher. It rests on a stored DFT result in VASP's r²SCAN+rVV10, shifted by a fit to the scale of our DFT code's r²SCAN+rVV10. Only the shift depends on a structure that a learned potential relaxed."]}, "run_times": {"this_property": ["Our DFT code, r²SCAN single point, 2 runs (4 atoms): 4 s (4×4×4 k-mesh) and 5 s (6×6×6 k-mesh) on 4 vCPUs (AMD EPYC).", "Our DFT code, r²SCAN single point with band energies, 2 runs (4 atoms, 5×5×5 k-mesh): 5 s (bands at 2 k-points) and 6 s (bands at 47 k-points) on 4 vCPUs (AMD EPYC).", "Our DFT code, r²SCAN+SOC single point with band energies (4 atoms, 5×5×5 k-mesh, with a search for the band edges over many further k-points): 5 s on 16 vCPUs (AMD EPYC).", "Together these used 2.7 vCPU-minutes."]}}